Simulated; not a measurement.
{"formula": "CaMnB4", "space_group": "Cmmm", "property": "electric field gradients and quadrupole couplings", "method": {"name": "r²SCAN", "program": "dft", "known_error": "In our tests on 74 crystals, none a known magnet or with a U, 83 quadrupole couplings lay typically 10% from the measured ones, but small ones can be far off, and in four salts with nearly degenerate d orbitals Fe's Mössbauer splittings were mostly 1.6 to 3 times too large."}, "notes": ["The gradients are for atoms at rest. Vzz is the tensor's principal value of largest size. A coupling is the size of eQVzz/h, for the isotope's tabulated quadrupole moment Q (Stone, IAEA, INDC(NDS)-0833, 2021). A site's number counts its element's sites in the structure's order.", "The gradients are those of the magnetic state, whose order, uneven filling of the orbitals or slight distortion can give a site a gradient or an asymmetry that the structure's symmetry forbids. Where it makes a site's atoms differ, the largest is given. An NQR line leaves out the hyperfine field of that order, which would split it.", "The remaining notes are on the crystal's structure and ground state.", "r²SCAN can give a metal moments that are too large, or that the real one lacks, and can choose the wrong order."], "caution": "Some of these results are doubtful; see the notes after them.", "values": {"sites": {"Ca": {"Vzz_1e21_V_per_m2": 0.86, "asymmetry": 0.39, "isotope": "43Ca", "quadrupole_coupling_size_MHz": 0.846, "highest_NQR_line_MHz": 0.179}, "Mn": {"Vzz_1e21_V_per_m2": 4.09, "asymmetry": 0.14, "isotope": "55Mn", "quadrupole_coupling_size_MHz": 32.6, "highest_NQR_line_MHz": 9.75}, "B1": {"Vzz_1e21_V_per_m2": 0.32, "asymmetry": 0.73, "Vzz_axis": "along c", "isotope": "11B", "quadrupole_coupling_size_MHz": 0.317, "highest_NQR_line_MHz": 0.172}, "B2": {"Vzz_1e21_V_per_m2": 0.97, "asymmetry": 0.05, "Vzz_axis": "along c", "isotope": "11B", "quadrupole_coupling_size_MHz": 0.949, "highest_NQR_line_MHz": 0.475}, "B3": {"Vzz_1e21_V_per_m2": 0.87, "asymmetry": 0.56, "Vzz_axis": "along c", "isotope": "11B", "quadrupole_coupling_size_MHz": 0.852, "highest_NQR_line_MHz": 0.447}}}, "structure": {"cell": {"a": 7.324, "b": 9.409, "c": 3.365}, "sites": [["Ca", "4i", 0, 0.1971, 0], ["Mn", "4g", 0.3295, 0, 0], ["B", "4h", 0.1305, 0, 0.5], ["B", "4j", 0, 0.4091, 0.5], ["B", "8q", 0.2213, 0.3439, 0.5]], "relaxed_in": "r²SCAN", "starting_structure": "a calculated one, made by putting other elements into a structure from the Materials Project or the Crystallography Open Database and relaxing it with the learned potential PET-OMat"}, "ground_state": {"method": "r²SCAN", "program": "dft", "energy_above_hull_meV_per_atom": 12, "magnetic_order": "antiferromagnetic"}, "notes_on_the_results": {"notes": ["By Löwdin's projections, B1's p orbital along the axis of Vzz holds 0.89 electrons, and the two across it 0.85 each on average; B2's p orbital along the axis of Vzz holds 0.89 electrons, and the two across it 0.89 each on average; B3's p orbital along the axis of Vzz holds 0.84 electrons, and the two across it 0.87 each on average. These counts move charge from anions to cations, so they compare only between sites with like neighbours, and to about 0.03 electron. In our tests an imbalance of under 0.2 electron followed the gradient poorly.", "At Ca and Mn, a coarser mesh of k-points may change the gradient by up to a quarter, or by 0.04 × 10²¹ V/m² where it is small."]}, "run_times": {"this_property": ["r²SCAN single point with electric field gradients, 2 runs (12 atoms, spin-polarised): 40 s (784 k-points) and 72 s (1,620 k-points) on 16 vCPUs (AMD EPYC).", "r²SCAN single point (12 atoms, 784 k-points, spin-polarised): 48 s on 16 vCPUs (AMD EPYC).", "Together these used 43 vCPU-minutes."]}}